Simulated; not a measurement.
{"formula": "Bi3AlS6", "space_group": "Cmc2_1", "property": "effective masses", "method": {"name": "r²SCAN+rVV10 without spin–orbit coupling or phonons, as the bare bands' conductivity masses, averaged over each edge's carriers at 300 K", "program": "The DFT code and BoltzTraP2 26.3.1", "known_error": "Without spin–orbit coupling, masses in compounds of Tl, Pb, Bi, Po or At can be far off, and in our tests on two lead chalcogenides were about four times the measured ones or more."}, "notes": ["A carrier's mass is the harmonic mean over directions.", "The distance to the next band is the least at one k-point, among the states within 0.1 eV of the edge.", "Spin–orbit coupling on its heavy atoms can change the masses markedly.", "Coordinates of k are in the reciprocal axes of the conventional cell.", "The remaining notes are on the crystal's structure and ground state.", "Without spin–orbit coupling, the gap in r²SCAN+rVV10 of a compound of Pb, Bi or Po can be far wider than the real one, as it is in PbTe and Bi₂Te₃.", "With spin–orbit coupling a gap in r²SCAN+rVV10 is usually too narrow, so it needn't be nearer the real one than the gap without."], "values": {"electron_mass_mₑ": 0.44, "electron_masses_by_direction_mₑ": {"along a": 0.31, "along b": 0.38, "along c": 1.0}, "electron_density_of_states_mass_mₑ": 0.75, "effective_density_of_conduction_states_at_300_K_per_cm3": 1.6e+19, "conduction_bottom_at": "near k = (0, 0, 0.43)", "distance_to_the_next_conduction_band_eV": 0.0, "hole_mass_mₑ": 1.5, "hole_masses_by_direction_mₑ": {"along c": 0.88, "along a": 1.6, "along b": 4.0}, "hole_density_of_states_mass_mₑ": 3.3, "effective_density_of_valence_states_at_300_K_per_cm3": 1.5e+20, "valence_top_at": "zone-boundary point k = (0, 1, 0)", "distance_to_the_next_valence_band_eV": 0.0}, "structure": {"cell": {"a": 10.965, "b": 13.591, "c": 6.534}, "sites": [["Bi", "4a", 0, 0.1032, 0], ["Bi", "8b", 0.1858, 0.396, 0.0675], ["Al", "4a", 0, 0.3018, 0.6145], ["S", "4a", 0, 0.2801, 0.2763], ["S", "4a", 0, 0.454, 0.7527], ["S", "8b", 0.1609, 0.027, 0.2866], ["S", "8b", 0.163, 0.2357, 0.7781]], "relaxed_in": "r²SCAN+rVV10", "starting_structure": "a calculated one from the Alexandria database"}, "ground_state": {"method": "r²SCAN+rVV10", "program": "dft", "energy_above_hull_meV_per_atom": 36, "magnetic_order": "none"}, "run_times": {"this_property": ["r²SCAN+rVV10 single point with band energies, 6 runs (20 atoms, 24 k-points): from 13 s (bands at 27 k-points) to 60 s (bands at 320 k-points) on 16 vCPUs (AMD EPYC), summing to 4.6 min.", "r²SCAN+rVV10 single point with band energies (20 atoms, 24 k-points, bands at 1 k-point): 13 s on 4 vCPUs (AMD EPYC).", "BoltzTraP2, band interpolation and Boltzmann transport (20 atoms, 10 bands, 674 irreducible k-points): 18 s on 4 vCPUs (Intel Xeon).", "Together these used 76 vCPU-minutes."]}}